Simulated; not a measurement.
{"formula": "Tl2SnS3", "space_group": "Cmcm", "property": "relaxed structure and ground state", "method": {"name": "MS2", "program": "VASP 6.6.1", "in_general": "The crystal is relaxed with density functional theory in VASP, a plane-wave PAW code, using MS2, a meta-GGA functional, with spin. DFT starts from a learned potential's guess (PET-MAD or PET-OMat) where that lies near the starting structure, and from the starting structure too where the guess goes far. A few collinear magnetic orders are tried wherever a moment survives, and the relaxation keeps the starting symmetry unless such an order lowers it. All this is at 0 K, for perfectly ordered crystals, without zero-point energy, spin–orbit coupling, a Hubbard U or long-range dispersion forces. VASP gives the energies, forces and stresses, and our own optimiser moves the atoms and the cell, with the stress corrected for the finite cutoff. In our tests, runs on one structure settled in states up to 0.17 eV per atom apart, and volumes were up to 8% too small.", "caveats": ["Spin–orbit coupling, which is left out, may narrow this gap. In our tests on 202 insulators with thallium, pooled over methods from PBE and r²SCAN to hybrids and G₀W₀, it took 0.15 eV off the gap in the median, and up to 1.0."]}, "values": {"volume_Å3_per_atom": 27.72, "density_g_per_cm3": 6.23, "formation_energy_eV_per_atom": -0.409, "band_gap_eV": 1.05, "least_direct_gap_eV": 1.16, "magnetic_order": "none"}, "structure": {"cell": {"a": 3.842, "b": 23.375, "c": 7.408}, "sites": [["Tl", "4c", 0, 0.0088, 0.25], ["Tl", "4c", 0, 0.8413, 0.25], ["Sn", "4c", 0, 0.6479, 0.25], ["S", "4c", 0, 0.2138, 0.25], ["S", "8f", 0, 0.4131, 0.0058]], "relaxed_in": "MS2", "starting_structure": "a measured one from the Crystallography Open Database", "before_relaxation": {"space_group": "C2/m", "cell": {"a": 23.052, "b": 3.837, "c": 7.386, "beta": 94.04}, "sites": [["Tl", "4i", 0.0059, 0, 0.2525], ["Tl", "4i", 0.1636, 0, 0.7875], ["Sn", "4i", 0.3509, 0, 0.7188], ["S", "4i", 0.2141, 0, 0.288], ["S", "4i", 0.4106, 0, 0.472], ["S", "4i", 0.413, 0, 0.9884]]}}, "measured": ["The calculation began from the structure of COD 1540278 (Monatshefte für Chemie 115, 1133, 1984)."], "notes_on_the_results": {"notes": ["Relaxed Tl₂SnS₃: space group Cmcm, 12 atoms in the primitive cell, 27.72 Å³ per atom, 6.23 g/cm³", "The crystal began in space group C2/m with 12 atoms in the primitive cell, and ended within 0.03 Å of this higher symmetry.", "Neighbours: Tl1 has 8 S (4 at 3.26 and 4 at 3.46 Å) and 2 Tl at 3.73 Å [TlS₈ cube]. Tl2 has 6 S (4 at 3.13 and 2 at 3.54 Å) [2 more S at 3.92 Å]. Sn has 4 S (2 at 2.37 and 2 at 2.46 Å) [SnS₄ tetrahedron, angles 103 to 112°]. S1 has 2 Sn at 2.46 Å (103° apart) and 2 Tl at 3.54 Å. S2 has 1 Sn at 2.37 Å and 6 Tl (2 at 3.13, 2 at 3.26 and 2 at 3.46 Å). The shortest Tl–Sn distance is 3.78 Å and Sn–Sn 3.84 Å.", "Formation energy: −0.409 eV per atom, from hcp Tl (space group P6_3/mmc), white Sn (space group I4_1/amd; MS2 puts this form 43 meV per atom lower than grey Sn) and orthorhombic S₈ (space group Fddd).", "Magnetism: no moments survive from a start with parallel spins.", "Band gap (MS2): 1.05 eV, indirect, from Γ to the zone-boundary point k = (0.5, 0.5, 0). The least direct gap is 1.16 eV, at Γ. Spin–orbit coupling, which is left out, may narrow this gap. In our tests on 202 insulators with thallium, pooled over methods from PBE and r²SCAN to hybrids and G₀W₀, it took 0.15 eV off the gap in the median, and up to 1.0. Here k is in the reciprocal axes of the conventional cell."]}, "run_times": {"this_calculation": ["VASP, MS2 single point (12 atoms, 25 k-points, spin-polarised, light settings): 7.9 min on 4 vCPUs (AMD EPYC).", "The learned potential PET-OMat, finite-difference Hessian to precondition DFT's relaxation, 3 runs (12 atoms): 10 to 13 s each on 4 vCPUs (AMD EPYC), summing to 34 s.", "VASP, MS2 relaxation, 3 runs (12 atoms): from 3.8 min (25 k-points, 4 steps) to 12 min (25 k-points, 10 steps) on 16 vCPUs (AMD EPYC), summing to 21 min.", "VASP, MS2 single point with band energies (12 atoms, 36 k-points, bands at 128 k-points): 12 min on 16 vCPUs (AMD EPYC).", "Together these used 9.2 vCPU-hours."]}}